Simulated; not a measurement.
{"formula": "Zr3TaFe4", "space_group": "P4/mmm", "property": "magnetic ground state among collinear orders", "method": {"name": "r²SCAN", "program": "dft", "known_error": "On metals of V to Ni other than oxides and halides in our tests, it told rightly whether a magnet has a net moment or is an antiferromagnet in 82 of 96, made strong magnets' net moments 14% too large on average, and gave moments to 13 of 22 that have no magnetic order. Its competing phases and elements may have used any of our builds. Put on one zero, their energies agreed within 0.13 meV per atom in nine of ten, but about one magnetic run in fifty ended in another state."}, "notes": ["The moments are spins alone, and a site's is that within a sphere whose radius is about 0.4 of its atom's shortest bond.", "A label such as Fe1 counts that element's sites, in the structure's order.", "The values with spin–orbit coupling rest on a further run, with no atom moved and the spins started along c. All the others leave it out.", "r²SCAN puts the magnetic metals Cr, Fe and Co too low in energy beside many of their compounds, so one that has been made can seem unstable, most of all where that element is among its competing phases.", "Plain r²SCAN's moments in the antiferromagnetic metals that we tested were about right where the measured ones are large, but 1 to 2 μB too high where those are about 2 μB or less. Plain r²SCAN also gives moments, small or large, to many metals that have no magnetic order."], "caution": "Some of these results are doubtful; see the notes after them.", "structure": {"cell": {"a": 3.132, "c": 12.758}, "sites": [["Zr", "1a", 0, 0, 0], ["Zr", "2g", 0, 0, 0.2521], ["Ta", "1b", 0, 0, 0.5], ["Fe", "2h", 0.5, 0.5, 0.1276], ["Fe", "2h", 0.5, 0.5, 0.386]], "relaxed_in": "r²SCAN", "starting_structure": "a calculated one from the Alexandria database"}, "values": {"magnetic_order": "antiferromagnetic", "kind_of_order_is_decided_in_this_method": true, "net_moment_μB_per_formula_unit": 0.0, "site_moments_μB": {"Fe1": [1.44, -1.44], "Fe2": [1.49, -1.49]}, "with_spin_orbit": {"sizes_of_spin_moments_μB": {"Fe": 1.47}}, "without_it_on_the_same_k_points": {"sizes_of_spin_moments_μB": {"Fe": 1.47}}, "list_of_orders": [{"order": "spins opposed in all of the Fe2–Fe2 pairs at 2.88 Å, none of the Fe1–Fe1 pairs at 3.17 Å and none of the Fe1–Fe2 pairs at 3.31 Å (1.7 to 2.0 μB on Fe)", "energy_meV_per_magnetic_atom": -9.5}, {"order": "the ground state's order (spins opposed in none of the Fe2–Fe2 pairs at 2.88 Å, half of the Fe1–Fe1 pairs at 3.17 Å and none of the Fe1–Fe2 pairs at 3.31 Å)", "energy_meV_per_magnetic_atom": -5.1}, {"order": "parallel spins on Fe1 and Fe2 with Zr1, Zr2 and Ta opposed (1.8 μB on Fe)", "energy_meV_per_magnetic_atom": 0}]}, "ground_state": {"method": "r²SCAN", "program": "dft", "energy_above_hull_meV_per_atom": 119}, "notes_on_the_results": {"notes": ["By their coarse meshes of k-points, the list's energies can be several meV off.", "Spins are parallel out to 2.91 Å, and opposed in half of the Fe1–Fe1 pairs at 3.13 Å and in half of the Fe2–Fe2 pairs at 3.13 Å. The spins form alternating (100) layers, 3.1 Å apart.", "This is the lowest state found from 32 collinear starts. The list's distances and energies, per Fe, are from rougher runs with fewer k-points, on the structure relaxed from parallel spins. With the two compared states relaxed and with the full k-points, this state lies 20 meV per Fe below the state whose large Fe spins are parallel. The order that is lowest in the list ends 8.2 meV per Fe above this one. The list leaves out further states, from +1.2 up.", "In its magnetic order, a distortion strains the crystal by up to 1.0%, which is averaged out in the structure that is given."]}}